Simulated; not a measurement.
{"formula": "BaCuUS4", "space_group": "P2_1/m", "property": "magnetic ground state among collinear orders", "method": {"name": "r²SCAN", "program": "dft", "known_error": "On compounds of Ce, Yb and the actinides in our tests, it told rightly whether a magnet has a net moment or is an antiferromagnet in 29 of 41, and gave moments to 30 of 43 that have no magnetic order. Its competing phases and elements may have used any of our builds. Put on one zero, their energies agreed within 0.13 meV per atom in nine of ten, but about one magnetic run in fifty ended in another state."}, "notes": ["The moments are spins alone, and a site's is that within a sphere whose radius is about 0.4 of its atom's shortest bond.", "A label such as S2 counts that element's sites, in the structure's order.", "The values with spin–orbit coupling rest on a further run, with no atom moved and the spins started along c. All the others leave it out. A small change in an actinide's spin doesn't show that the coupling matters little.", "A partly filled 5f shell has several states in r²SCAN, and a calculation can end in one that is up to 0.1 eV per atom above the lowest, with another gap and another ranking of the magnetic orders.", "The moments on uranium are the spins alone, without the orbital moment, which opposes the spin and is usually as large or larger. The real moments on uranium, and their order, may be quite different, or they may vanish.", "The fillings of the 5f orbitals in these states weren't compared, so some of the difference between them may not be a coupling of the spins.", "r²SCAN puts the filled 5f levels of uranium too high and the empty ones too low, which can close a gap.", "The ground state's band edges weren't searched for again with spin–orbit coupling, so its gap with that may be too wide. The ground state's two gaps alone don't show whether spin–orbit coupling has inverted the bands.", "r²SCAN can give a metal moments that are too large, or that the real one lacks, and can choose the wrong order."], "caution": "Some of these results are doubtful; see the notes after them.", "structure": {"cell": {"a": 6.659, "b": 5.87, "c": 8.6, "beta": 107.84}, "sites": [["Ba", "2e", 0.2584, 0.25, 0.0613], ["Cu", "2e", 0.7648, 0.25, 0.6788], ["U", "2e", 0.2596, 0.25, 0.5604], ["S", "2e", 0.5675, 0.25, 0.4145], ["S", "2e", 0.5662, 0.25, 0.8511], ["S", "4f", 0.0181, 0.5147, 0.7154]], "relaxed_in": "r²SCAN", "starting_structure": "a calculated one from the Alexandria database"}, "values": {"magnetic_order": "antiferromagnetic", "kind_of_order_is_decided_in_this_method": true, "net_moment_μB_per_formula_unit": 0.0, "site_moments_μB": {"Cu": [0.04, -0.04], "U": [1.91, -1.91], "S2": [0.03, -0.03], "S3": [0.03, -0.03]}, "with_spin_orbit": {"sizes_of_spin_moments_μB": {"U": 1.76}}, "without_it_on_the_same_k_points": {"sizes_of_spin_moments_μB": {"U": 1.9}}, "list_of_orders": [{"order": "the ground state's order (spins opposed in half of the U–U pairs at 4.40 Å, all at 5.95 Å, none at 6.60 Å and half at 7.83 Å)", "energy_meV_per_magnetic_atom": -26}, {"order": "spins opposed in half of the U–U pairs at 4.40 Å, all at 5.95 Å, all at 6.60 Å and half at 7.83 Å", "energy_meV_per_magnetic_atom": -25}, {"order": "spins opposed in all of the U–U pairs at 4.40 Å, none at 5.95 Å, none at 6.60 Å and all at 7.83 Å", "energy_meV_per_magnetic_atom": -21}, {"order": "spins opposed in all of the U–U pairs at 4.40 Å, none at 5.95 Å, none at 6.60 Å and none at 7.83 Å", "energy_meV_per_magnetic_atom": -20}, {"order": "parallel spins", "energy_meV_per_magnetic_atom": 0}]}, "ground_state": {"method": "r²SCAN", "program": "dft", "energy_above_hull_meV_per_atom": 34}, "notes_on_the_results": {"notes": ["By their coarse meshes of k-points, the list's energies can be several meV off.", "Spins are opposed in half of the U–U pairs at 4.41 Å and in half at 4.69 Å. The spins form (010) layers 2.9 Å apart, two up and two down.", "This is the lowest state found from 16 collinear starts. The list's distances and energies, per U, are from rougher runs with fewer k-points, on the structure relaxed from parallel spins. With the two compared states relaxed and with the full k-points, this state lies 90 meV per U below parallel spins. The list leaves out further states, from −19.1 up.", "This order ends lower than in the list, after a relaxation that strains the crystal by up to 1.4%.", "The ground state's bands, in r²SCAN, touch or overlap only slightly, and that functional can close a real gap."]}}